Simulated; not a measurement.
{"formula": "YTaNi2Sn2", "space_group": "Pmn2_1", "property": "electric field gradients and quadrupole couplings", "method": {"name": "r²SCAN", "program": "our DFT code", "known_error": "In our tests on 74 crystals, 83 quadrupole couplings of various elements lay typically 10% from the measured ones, and within 25% four times in five, though small ones can be far off."}, "notes": ["The gradients are for atoms at rest. Vzz is the tensor's principal value of largest size. A coupling is the size of eQVzz/h, for the isotope's tabulated quadrupole moment Q (Stone, IAEA, INDC(NDS)-0833, 2021). A site's number counts its element's sites in the structure's order.", "Spin–orbit coupling is left out, which can move the gradients at and beside Ta and Sn. In our tests it moved some heavy elements' by next to nothing, and Bi's in Bi₂Se₃ by over half.", "The remaining notes are on the crystal's structure and ground state.", "In an intermetallic compound, boride, carbide or silicide of a transition metal, the gap in r²SCAN can be too wide as well as too narrow."], "caution": "Some of these results are doubtful; see the notes after them.", "structure": {"cell": {"a": 4.315, "b": 8.74, "c": 6.166}, "sites": [["Y", "2a", 0, 0.1206, 0], ["Ta", "2a", 0, 0.6229, 0.0101], ["Ni", "2a", 0, 0.3905, 0.2682], ["Ni", "2a", 0, 0.8496, 0.2353], ["Sn", "2a", 0, 0.1373, 0.4966], ["Sn", "2a", 0, 0.6198, 0.5169]], "relaxed_in": "r²SCAN", "starting_structure": "a calculated one from the Open Quantum Materials Database"}, "values": {"sites": {"Y": {"Vzz_1e21_V_per_m2": -2.19, "asymmetry": 0.96}, "Ta": {"Vzz_1e21_V_per_m2": -6.05, "asymmetry": 1.0, "isotope": "181Ta", "quadrupole_coupling_size_MHz": 464, "highest_NQR_line_MHz": 88.7}, "Ni1": {"Vzz_1e21_V_per_m2": -2.7, "asymmetry": 0.2, "Vzz_axis": "towards a neighbouring Sn", "isotope": "61Ni", "quadrupole_coupling_size_MHz": 10.6, "highest_NQR_line_MHz": 5.31}, "Ni2": {"Vzz_1e21_V_per_m2": 5.93, "asymmetry": 0.17, "Vzz_axis": "towards a neighbouring Ta", "isotope": "61Ni", "quadrupole_coupling_size_MHz": 23.2, "highest_NQR_line_MHz": 11.7}, "Sn1": {"Vzz_1e21_V_per_m2": 3.11, "asymmetry": 0.3}, "Sn2": {"Vzz_1e21_V_per_m2": -3.25, "asymmetry": 0.2}}}, "ground_state": {"method": "r²SCAN", "program": "our DFT code", "energy_above_hull_meV_per_atom": 0, "magnetic_order": "none"}, "notes_on_the_results": {"notes": ["By Löwdin's projections, Ni1's d orbitals hold 8.83 electrons, and dxy + dx²−y² − (dxz + dyz)/2 − dz² is −0.12, with z along the axis of Vzz; Ni2's d orbitals hold 8.86 electrons, and dxy + dx²−y² − (dxz + dyz)/2 − dz² is +0.15, with z along the axis of Vzz. These counts move charge from anions to cations, so they compare only between sites with like neighbours, and to about 0.03 electron. A positive imbalance makes Vzz more positive, but uneven p orbitals, which aren't counted, often outweigh it.", "The gradient at Ni1 and Ni2 is less sure than the known error says. In our repeats of gradients over 0.3 × 10²¹ V/m² that passed our other checks, our DFT code's and VASP's sizes differed by over a quarter at 17 of 48 sites of Ni and 12 of 44 of Ir, against 4% of all others.", "Where the asymmetry is near 1, Vzz's sign and axis say little."]}, "run_times": {"this_property": ["Our DFT code, r²SCAN single point with electric field gradients (12 atoms, 180 k-points): 42 s on 4 vCPUs (AMD EPYC).", "Our DFT code, r²SCAN single point (12 atoms, 180 k-points): 51 s on 4 vCPUs (AMD EPYC).", "Together these used 6.2 vCPU-minutes."]}}